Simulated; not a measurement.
{"film": "amorphous InGaZnO₄ (cooled at 3 K/ps)", "defect": "an added H₂ molecule", "method": "Plane-wave PAW DFT in our DFT code, at the one k-point (¼, ¼, ¼) and at the film's own fixed lattice. r²SCAN found the structures, with the middle of a smooth cutoff at 330 eV in the searches and then at 540 eV. HSE06, DD-PBE0 and HISS are single points at those structures, at 510 eV. DD-PBE0 has 1/ε∞ = 0.275 of exact exchange, by the film's calculated ε∞, and HISS is a double range-separated hybrid. An even number of electrons was relaxed without spin, and then tested for a lower magnetic state in r²SCAN, but in the hybrids only at saddles with a narrow gap. \"HSE06, relaxed\" is no single point, but has each structure converged again in HSE06. At each charge DFT relaxed starting structures about the site, and for a full shell that stayed there a learned potential proposed more. The lowest form at the site was taken, which needn't be the lowest in the cell. Where hops were searched, it then settled, step by step, into any lower minimum that it reaches with its electrons kept, either over less than 0.2 eV or, if that minimum is no hop away, by a way no higher than its lowest hop. Values are for the settled form unless they say otherwise. Only intact H₂ was searched, and a split pair may lie lower. Its turning is treated as a harmonic vibration, which is crude in a wide void. A formation energy has the Fermi level at the conduction edge, counts O from ½O₂ and H from ½H₂ at rest, and has Kumagai and Oba's correction for a charge's images. A level (q/q′) is the Fermi level at which those charges tie. Levels are counted from the same method's conduction edge in the perfect cell, with its atoms at rest, so a negative one is in the gap and a positive one in the band. A hop moves an O or H by over 1.5 Å to another site, or changes what an H is bonded to. It keeps any trapped electrons at every minimum and saddle on its way, and in r²SCAN has a barrier back of at least 0.15 eV. Its barrier is r²SCAN's highest saddle over the start, with no zero-point energy or correction for images. Where it has several, those within 0.1 eV of that one were tested too, and some lower ones, as where its prefactor is large. Its rate adds the waiting time over any of them that lengthens the wait by a quarter or more in some method. An untested one may still be the slowest. A rate is along that one way, and counts no time in any minimum but the start. A hop's end may fall further. A single hop may be undone, so these aren't the activation energies of diffusion. Rates are from harmonic transition-state theory with quantum modes and no thermal expansion, times Skodje and Truhlar's tunnelling factor for a parabolic barrier. A prefactor is one saddle's rate divided by exp(−barrier/kT), so it includes the zero-point energy, which the barrier leaves out. Every method's rate has r²SCAN's prefactor, in which any other mode within 15 cm⁻¹ of zero counts as 15. A site that has no such form, as one that traps nothing, has no value. A hop is a site's lowest of its sort in r²SCAN, even where the defect would sooner ionise. A site has no value where none of that sort was converged, and may have none where its search suggests a lower one, so those that have one needn't be typical. Nor has it one in a method in which the hop is shallow, with a filled level at its start or a counted saddle over the conduction edge or within 0.3 eV of it. Two sites of a cell that give the same values, as where they lead to one form, count once. Each quantity is over the sites that have it in all the methods shown, and a method that lacks over a fifth of its sites isn't shown. Sites are grouped by the metals about the vacant site, the hydroxyl's O or the hydride, and for a level about the O that was taken out.", "film's_making": "The film is modelled by 8 cubic, periodic and stoichiometric cells of 168 atoms, with no surface and no hydrogen of their own. A learned potential cooled each from a melt, at 3 K/ps from 1,900 to 700 K, at no pressure. r²SCAN relaxed the cells to zero pressure, though a cube keeps a shear stress of about 1 GPa, and aged them: it put a vacancy (neutral, and +2) or a proton at each O, or a hydride beside each metal atom, relaxed, undid that and relaxed again, and kept any form that was over 0.04 eV lower with no O–O or metal–metal bond. A wider search can still find lower ones. A sputtered or ALD film isn't made so, and its structure may differ.", "known_errors": {"levels": "At 34 sites r²SCAN's search was repeated with twice the effort and another seed. Of their 60 forms, 49 kept their energy within 0.05 eV. Seven came out lower, by up to 0.4 eV (about 30% of r²SCAN's gap), and four higher, by up to 0.75. Forms in five compositions were relaxed again in cells eight times as large, in r²SCAN at the lower cutoff and with no new search. Some bare vacancies then gave their electrons to the band, and fell by 0.4 to 1.5 eV (30% of r²SCAN's gap or more), so the small cell can hold forms that a film wouldn't. They were all three neutral ones whose filled level lay within 0.3 eV of the conduction edge, three of 13 from there to 0.7, and seven of nine at +1 within 0.6, but none of 13 deeper forms. With electrons kept at the defect, 39 levels moved by 0.05 eV (root mean square; 4% of that gap), and 81 formation energies by 0.06, but 20 others, in which more than five atoms move over 0.5 Å, by 0.18 (15%). At the same structures, 16 r²SCAN levels differed in VASP by 0.04 eV, and 40 formation energies by 0.07 (root mean squares; 3 and 5% of the gap). From each method's conduction edge, 29 levels lay on average 0.57 eV higher in r²SCAN than in the RPA with G₀W₀'s edge, and 0.40 higher in HSE06 (19 and 14% of G₀W₀'s gap). DD-PBE0's and HISS's differed from the RPA's by 2 and 5% of it (root mean squares), though their gaps are 17% wider.", "hops": "At 34 sites r²SCAN's search was repeated with twice the effort and another seed. Of their 50 lowest barriers, 37 stayed within 0.05 eV. The rest moved by a median of 24%, and three several-fold, mostly as the defect began in another form. At the full cutoff and with opposite finite differences, 12 hops' r²SCAN prefactors moved by 0.08 of a decade (root mean square; 20%), but the harmonic approximation itself wasn't tested. Converged again in cells eight times as large, in r²SCAN at the lower cutoff, 61 barriers moved by 0.10 eV (root mean square; 12% of their mean), and most where the defect rearranges the film widely. Nine more had saddles whose filled level lay over r²SCAN's conduction edge or within 0.3 eV of it, and at least four of those ionised. Even with their electrons kept at the defect, the nine fell by 25% on average (17% in HSE06 at those structures), and two by over 75%. At the same structures, 31 r²SCAN barriers differed in VASP by 0.05 eV (root mean square; 6%). Against the RPA at the same structures, 36 barriers of defects with H were on average 12% lower in r²SCAN, and 7 to 8% in HSE06 and DD-PBE0, while HISS's scattered by 12%. For 24 of bare vacancies, the root mean square difference was 5% in HSE06 and DD-PBE0, 10% in r²SCAN and 14% in HISS."}, "lab_check": {"levels": "We found no measured energy of H₂ in such a film, so that is unchecked. In crystalline ZnO, r²SCAN's harmonic H–H stretch was 1.4% under the one that measured lines imply.", "hops": "We found no measured barrier or rate that is known to be this defect's, so these values are unchecked. Models of films' anneals and transistors' drift that were built on like calculations have missed their tests against measurements."}, "density_g/cm³": 5.88, "sites": "8 in 8 cells, each chosen beside its cell's widest void", "mean_gap_eV": {"r²SCAN": 1.47, "HSE06": 2.59, "DD-PBE0": 3.54, "HISS": 3.52, "HSE06, relaxed": 2.65}, "the formation energy at charge 0, where H₂ stays whole, in eV": {"sites": 8, "mean": {"r²SCAN": 0.18, "HSE06": 0.29, "DD-PBE0": 0.27, "HISS": 0.2, "HSE06, relaxed": 0.29}, "standard_deviation": {"r²SCAN": 0.05, "HSE06": 0.05, "DD-PBE0": 0.05, "HISS": 0.07, "HSE06, relaxed": 0.05}, "least": {"r²SCAN": 0.1, "HSE06": 0.21, "DD-PBE0": 0.19, "HISS": 0.09, "HSE06, relaxed": 0.21}, "most": {"r²SCAN": 0.24, "HSE06": 0.34, "DD-PBE0": 0.33, "HISS": 0.28, "HSE06, relaxed": 0.35}}, "the barrier of the lowest hop found at charge 0 (from H₂ to one H on metal and a hydroxyl), in eV": {"sites": 8, "mean": {"r²SCAN": 0.6, "HSE06": 0.61, "DD-PBE0": 0.62, "HISS": 0.68, "HSE06, relaxed": 0.61}, "standard_deviation": {"r²SCAN": 0.24, "HSE06": 0.25, "DD-PBE0": 0.25, "HISS": 0.27, "HSE06, relaxed": 0.25}, "least": {"r²SCAN": 0.24, "HSE06": 0.24, "DD-PBE0": 0.25, "HISS": 0.32, "HSE06, relaxed": 0.24}, "most": {"r²SCAN": 0.95, "HSE06": 0.93, "DD-PBE0": 0.93, "HISS": 0.94, "HSE06, relaxed": 0.93}}, "log10 of the rate per second of the lowest hop found at charge 0 (from H₂ to one H on metal and a hydroxyl), at 100 °C": {"sites": 8, "mean": {"r²SCAN": 4.9, "HSE06": 4.8, "DD-PBE0": 4.7, "HISS": 3.8, "HSE06, relaxed": 4.8}, "standard_deviation": {"r²SCAN": 3.3, "HSE06": 3.3, "DD-PBE0": 3.4, "HISS": 3.6, "HSE06, relaxed": 3.3}}, "log10 of the rate per second of the lowest hop found at charge 0 (from H₂ to one H on metal and a hydroxyl), at 250 °C": {"sites": 8, "mean": {"r²SCAN": 7.0, "HSE06": 6.9, "DD-PBE0": 6.8, "HISS": 6.2, "HSE06, relaxed": 6.9}, "standard_deviation": {"r²SCAN": 2.4, "HSE06": 2.4, "DD-PBE0": 2.4, "HISS": 2.6, "HSE06, relaxed": 2.4}}, "log10 of the rate per second of the lowest hop found at charge 0 (from H₂ to one H on metal and a hydroxyl), at 400 °C": {"sites": 8, "mean": {"r²SCAN": 8.1, "HSE06": 8.1, "DD-PBE0": 8.0, "HISS": 7.5, "HSE06, relaxed": 8.1}, "standard_deviation": {"r²SCAN": 1.8, "HSE06": 1.8, "DD-PBE0": 1.9, "HISS": 2.0, "HSE06, relaxed": 1.8}}, "the barrier of the lowest hop found at charge 0 (H₂ moves to another place), in eV": {"sites": 7, "mean": {"r²SCAN": 0.8, "HSE06": 0.78, "DD-PBE0": 0.78, "HISS": 0.8, "HSE06, relaxed": 0.78}, "standard_deviation": {"r²SCAN": 0.4, "HSE06": 0.4, "DD-PBE0": 0.4, "HISS": 0.42, "HSE06, relaxed": 0.4}, "least": {"r²SCAN": 0.25, "HSE06": 0.24, "DD-PBE0": 0.25, "HISS": 0.31, "HSE06, relaxed": 0.25}, "most": {"r²SCAN": 1.49, "HSE06": 1.48, "DD-PBE0": 1.48, "HISS": 1.54, "HSE06, relaxed": 1.46}}, "log10 of the rate per second of the lowest hop found at charge 0 (H₂ moves to another place), at 100 °C": {"sites": 6, "mean": {"r²SCAN": -0.1, "HSE06": 0.2, "DD-PBE0": 0.2, "HISS": 0.1, "HSE06, relaxed": 0.2}, "standard_deviation": {"r²SCAN": 4.5, "HSE06": 4.6, "DD-PBE0": 4.7, "HISS": 5.1, "HSE06, relaxed": 4.5}}, "log10 of the rate per second of the lowest hop found at charge 0 (H₂ moves to another place), at 250 °C": {"sites": 6, "mean": {"r²SCAN": 3.4, "HSE06": 3.6, "DD-PBE0": 3.6, "HISS": 3.5, "HSE06, relaxed": 3.6}, "standard_deviation": {"r²SCAN": 3.2, "HSE06": 3.3, "DD-PBE0": 3.3, "HISS": 3.6, "HSE06, relaxed": 3.2}}, "log10 of the rate per second of the lowest hop found at charge 0 (H₂ moves to another place), at 400 °C": {"sites": 6, "mean": {"r²SCAN": 5.3, "HSE06": 5.5, "DD-PBE0": 5.5, "HISS": 5.4, "HSE06, relaxed": 5.5}, "standard_deviation": {"r²SCAN": 2.5, "HSE06": 2.5, "DD-PBE0": 2.6, "HISS": 2.8, "HSE06, relaxed": 2.5}}}